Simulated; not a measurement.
{"formula": "Cu2ZnGeTeS3", "space_group": "Cm", "property": "lattice thermal conductivity", "of": {"temperature_K": 600}, "method": {"name": "the phonons' Boltzmann equation with three-phonon, four-phonon and isotope scattering, and wave-like tunnelling between branches, on forces from r²SCAN", "program": "The DFT code, phono3py 4.13 and FourPhonon 1.3, with our own scripts for the force constants", "known_error": "In our tests near 300 K, some in PBEsol, crystals that were too anharmonic for this method or had imaginary modes came out at 0.3 to 4 times the measured value."}, "notes": ["Te and S are ordered here on sites with like surroundings, over which a real sample may mix them at random. The conductivity is the ordered model's. Scattering by disorder is left out, so the disordered alloy's may be several times lower, above all where it mixes unlike masses.", "An element's sites are numbered in the order in which the structure lists them.", "Wavevectors q are in the reciprocal axes of the conventional cell.", "The values leave out spin–orbit coupling.", "The remaining notes are on the crystal's structure and ground state.", "r²SCAN puts Cu's and Ag's filled d levels too high, so such a compound's gap is typically 0.6 to 1.1 eV too narrow, and can close."], "caution": "Some of these results are doubtful; see the notes after them.", "structure": {"cell": {"a": 7.785, "b": 7.657, "c": 6.694, "beta": 124.89}, "sites": [["Cu", "4b", 0, 0.2198, 0], ["Zn", "2a", 0.4911, 0, 0.457], ["Ge", "2a", 0.9678, 0, 0.4671], ["Te", "2a", 0.3682, 0, 0.7469], ["S", "2a", 0.8589, 0, 0.7168], ["S", "4b", 0.3564, 0.2598, 0.2177]], "relaxed_in": "r²SCAN", "starting_structure": "a calculated one from the Open Quantum Materials Database"}, "values": {"conductivity_W_per_m_K": null}, "ground_state": {"method": "r²SCAN", "program": "dft", "energy_above_hull_meV_per_atom": 52, "magnetic_order": "none"}, "notes_on_the_results": {"notes": ["The conductivity isn't settled, since in displacements as large as thermal motion's at 600 K the cubic forces are 30.0% of the harmonic ones, and we trust force constants of the lattice at rest only up to 30%. Its phonons' widths are on average 6.8% of their frequencies. The fitted force constants give no imaginary phonon.", "The solution itself came to 2.89 W/(m K), as a mean over directions. That and the figures below may be far off, and count as no values. In our tests, crystals that were too anharmonic mostly came out at 0.4 to 0.9 times their measured conductivities, but CuI at 4 times. The force constants were fitted to the forces in 178 randomly displaced supercells, with Born charges found by perturbation theory with r²SCAN.", "By direction, the solution came to 3.19 W/(m K) along a, 2.69 along b and 2.92 along c, and its principal values are 2.69, 2.79 and 3.19. The lowest lies along b.", "The heat capacity is 1.98 MJ/(m³ K). In displacements as large as classical thermal motion's, the cubic forces are 30% of the harmonic ones. The strongest bonds set that figure, which says little of a loosely held atom. Over all the modes, most of which carry little heat, the phonons' widths are on average 6.8% of their frequencies, and would be 4.3% without four-phonon scattering. Four-phonon collisions make 23% of the scattering of those that carry the heat.", "Half of the heat is carried by phonons below 36 cm⁻¹, and nine tenths below 63, in a spectrum that reaches 363 and whose widest gap runs from 190 to 220. Half is carried by free paths of over 59 nm, in modes that hold 0.39% of the heat capacity. Half is carried by phonons that are faster than 2.5 km/s, and half by those that live longer than 20 ps. These medians follow whichever modes still carry the heat, so more scattering can raise them.", "By frequency, in steps of 20 cm⁻¹ from zero, the shares of the heat are 18, 39, 31, 4, 2 and 2%, with 3% above 120. By branch, counted from the lowest at each wavevector, the first 6 carry 33, 34, 25, 1, 1 and 1%, and the other 18 together 6%.", "These are the 8 modes with the largest shares of the heat on this mesh of 1,458 wavevectors, each with its number of equivalent wavevectors, its frequency, speed and lifetime, and their joint share: branch 3 at q = (1/9, 0, 0), ×2, 31 cm⁻¹, 5.2 km/s, 50 ps, 3.3%; branch 3 at q = (1/9, 0, −1/9), ×2, 31 cm⁻¹, 5.1 km/s, 44 ps, 2.8%; branch 3 at q = (1/9, 1/9, −1/9), ×4, 36 cm⁻¹, 4.6 km/s, 30 ps, 2.5%; branch 3 at q = (1/9, 1/9, 0), ×4, 36 cm⁻¹, 4.6 km/s, 29 ps, 2.4%; branch 1 at q = (1/9, 0, −1/9), ×2, 14 cm⁻¹, 2.4 km/s, 160 ps, 2.3%; branch 2 at q = (1/9, 0, 0), ×2, 14 cm⁻¹, 2.6 km/s, 140 ps, 2.2%; branch 1 at q = (1/9, 1/9, 0), ×4, 18 cm⁻¹, 2.9 km/s, 63 ps, 2.1%; branch 3 at q = (0, 0, 1/9), ×2, 31 cm⁻¹, 4.5 km/s, 43 ps, 2.1%. The modes nearest Γ also stand for the longer waves that the mesh misses, so their shares, and those of the lowest frequencies, depend on the mesh. The four-phonon rates are sampled at random, so the lifetime and share of a mode that is scattered mostly that way can be far off.", "It would be 31% higher without four-phonon scattering, 1% higher with one isotope of each element, and the same by relaxation times, which treat every collision as resisting the flow. Tunnelling between modes gives 6% of it, or 0.18 W/(m K), which is left out of the shares of the heat above. Our own correction for the longest sound waves, which phono3py's mesh samples poorly, gives 15% of the conductivity. In grains of 100 nm, whose walls scatter every phonon, it is 1.74 W/(m K), or 60% as much. That includes 0.18 W/(m K) of tunnelling, which was calculated again with the walls' scattering added to the modes' widths. Of the heat in those grains, tunnelling aside, half is carried below 45 cm⁻¹ and nine tenths below 89, and the lowest three branches carry 86%. With tunnelling, the conductivity within such a grain is 1.86 W/(m K) along a, 1.78 along b and 1.67 along c. Tunnelling isn't calculated again for the mean values without four-phonon scattering and with one isotope of each element, but is held at 0.18 W/(m K).", "By the fitted force constants, the lowest optical mode at Γ is 72 cm⁻¹, moving the atoms mostly along b, with 34% of its kinetic energy on Zn, 25% on Cu, 16% on Te, 13% on Ge and 11% on S (11% on S2); and the lowest mode of the waves that double the cell, at the zone-boundary point q = (1, 0, 0), is 50 cm⁻¹, moving the atoms mostly along b, with 49% of its kinetic energy on Cu and 42% on Te. A mode can be low because its atoms are heavy, so these shares needn't show which atom is held most loosely.", "At 600 K its phonons are strongly damped. Heat then also shifts their frequencies, which is left out, and can change the value by a third or more.", "A separate calculation of its harmonic spectrum, by frozen waves, found no imaginary mode at its own wavevectors."]}, "run_times": {"this_property": ["Drawing of randomly displaced supercells: 2 s on 4 vCPUs (AMD EPYC).", "r²SCAN single point, 182 runs: from 11 s (24 atoms, 40 k-points) to 49 s (40 atoms, 60 k-points) on 16 vCPUs (AMD EPYC), summing to 68 min.", "r²SCAN DFPT permittivity and Born charges with their ground state (8 atoms, 245 k-points, further k-points of its own for the field's response): 93 s on 16 vCPUs (AMD EPYC).", "phono3py and FourPhonon, phonon Boltzmann transport with three-phonon scattering and randomly sampled four-phonon processes, after a fit of force constants to given forces (8 atoms, 1,458 three-phonon q-points): 5.2 min on 16 vCPUs (Intel Xeon).", "Together these used 20 vCPU-hours."]}}